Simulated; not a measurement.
{"formula": "CeMgZn2", "space_group": "Fm-3m", "property": "orbital make-up of the electronic states", "method": {"name": "r²SCAN, with Löwdin's projections of the states", "program": "our DFT code", "known_error": "In our tests on 61 crystals, our DFT code and VASP agreed within 0.05 eV on a centre and 1 point on a share nine times in ten, but another choice of orbitals often changes a share by 10 to 60% of itself, and typically moves a centre by 0.1 eV, or by 0.3 for an early metal's d and 0.7 for a metal's p."}, "notes": ["Our DFT code projects the states on free atoms' orbitals, made orthogonal by Löwdin's method, and our own script averages over energy, so counts and shares are approximate.", "A shell's centre is the mean energy of the middle 80% of its filled states, over all its element's atoms, and its marks are the means around their 10% and 90% points. Its count includes its share of the bonds, so a formally empty shell has one too.", "In our tests against measurement (in arXiv:1505.05245 and arXiv:2007.11150), r²SCAN put the d states of Zn and Cd 1.6 to 3.2 eV too high.", "Energies are from the Fermi level, and states are counted down to −12 eV, or −17 for Ce 5d and Zn 3d. A shell may have gaps between its marks, so its centre is a mean and needn't be a level. Weight in a distant band can pull a mark far out, and the centre too.", "Densities of states are of both spins, and are converged to about 5%, except beside narrow peaks and in dips. Those at the Fermi level are averaged over about 0.1 eV, so beside a steep edge they take in its tail.", "The rest of the states lies in shells that aren't named, such as most elements' outer s, or in no orbital, as between the atoms. Most metals' empty p shells aren't projected on, so their neighbours' counts and shares take in part of that weight.", "The d shell of Ce is wide enough to take in part of the neighbours' states, so its weight in the filled states and at the Fermi level can be too high.", "These states are calculated without spin–orbit coupling, which would split Ce 4f.", "The remaining notes are on the crystal's structure and ground state.", "r²SCAN leaves the 4f electron of trivalent Ce at the Fermi level, which can make an insulator a metal. A partly filled 4f shell has several states in r²SCAN, and a calculation can end in one that is up to 0.1 eV per atom above the lowest.", "r²SCAN can give a metal moments that are too large, or that the real one lacks, and can choose the wrong order."], "caution": "The crystal's structure or ground state is in some doubt; see the notes after the results.", "values": {"filled_shells": {"Ce 5d": {"electrons_per_atom": 3.6, "centre_eV": -2.09, "lower_mark_eV": -4.8, "upper_mark_eV": -0.6}, "Ce 4f": {"electrons_per_atom": 1.2, "centre_eV": -0.43, "lower_mark_eV": -1.2, "upper_mark_eV": -0.1}, "Zn 3d": {"electrons_per_atom": 9.9, "centre_eV": -7.44, "lower_mark_eV": -7.6, "upper_mark_eV": -7.3}}, "states_at_the_fermi_level_per_eV_per_atom": 0.7, "mean_states_per_eV_per_atom_in_ranges_from_the_fermi_level": {"−1.5 to 0 eV": 0.68, "−0.3 to 0 eV": 0.6, "0 to 0.3 eV": 0.78, "0 to 1.5 eV": 2.03}, "shares_at_the_fermi_level_percent": {"Ce 4f": 46, "Ce 5d": 27, "Zn 3d": 1, "the rest": 27}, "states_at_the_fermi_level_per_eV_per_atom_of_its_element": {"Ce 5d": 0.75, "Ce 4f": 1.3, "Zn 3d": 0.008}}, "structure": {"cell": {"a": 6.962}, "sites": [["Ce", "4a", 0, 0, 0], ["Mg", "4b", 0.5, 0.5, 0.5], ["Zn", "8c", 0.25, 0.25, 0.25]], "relaxed_in": "r²SCAN", "starting_structure": "a measured one from the Crystallography Open Database"}, "ground_state": {"method": "r²SCAN", "program": "our DFT code", "energy_above_hull_meV_per_atom": 0, "magnetic_order": "ferromagnetic", "kind_of_order_is_decided_in_this_method": false}, "notes_on_the_results": {"notes": ["Within 1.5 eV of the Fermi level the density of states, per eV and atom and averaged over about 0.1 eV, is highest (4.55) at +1.40 eV. Within 1.5 eV of the Fermi level it is lowest (0.44) at the lower end of that range.", "The remaining notes are on the crystal's structure and ground state.", "The magnetic order is undecided, since an order that lay near or below parallel spins in rougher runs has no final run on this structure."]}, "run_times": {"this_property": ["Our DFT code, r²SCAN single point with density of states (16 atoms, 6×6×6 k-mesh, 11×11×11 k-mesh for the density of states, spin-polarised): 1.9 min on 16 vCPUs (AMD EPYC)."]}}